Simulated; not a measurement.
{"formula": "Ti2NiIr9", "space_group": "P4/mmm", "property": "orbital make-up of the electronic states", "method": {"name": "r²SCAN, with Löwdin's projections of the states", "program": "our DFT code", "known_error": "In our tests on 61 crystals, our DFT code and VASP agreed within 0.05 eV on a centre and 1 point on a share nine times in ten, but another choice of orbitals often changes a share by 10 to 60% of itself, and typically moves a centre by 0.1 eV, or by 0.3 for an early metal's d and 0.7 for a metal's p."}, "notes": ["Our DFT code projects the states on free atoms' orbitals, made orthogonal by Löwdin's method, and our own script averages over energy, so counts and shares are approximate.", "A shell's centre is the mean energy of the middle 80% of its filled states, over all its element's atoms, and its marks are the means around their 10% and 90% points. Its count includes its share of the bonds, so a formally empty shell has one too.", "Energies are from the Fermi level, and states are counted down to −12 eV, or −17 for Ti 3d. A shell may have gaps between its marks, so its centre is a mean and needn't be a level. Weight in a distant band can pull a mark far out, and the centre too.", "Densities of states are of both spins, and are converged to about 5%, except beside narrow peaks and in dips. Those at the Fermi level are averaged over about 0.1 eV, so beside a steep edge they take in its tail.", "The rest of the states lies in shells that aren't named, such as most elements' outer s, or in no orbital, as between the atoms. Most metals' empty p shells aren't projected on, so their neighbours' counts and shares take in part of that weight.", "These states are calculated without spin–orbit coupling, which would split Ir 5d."], "caution": "The crystal's structure or ground state is in some doubt; see the notes after the results.", "structure": {"cell": {"a": 3.821, "c": 11.517}, "sites": [["Ti", "2g", 0, 0, 0.3306], ["Ni", "1a", 0, 0, 0], ["Ir", "1c", 0.5, 0.5, 0], ["Ir", "2e", 0, 0.5, 0.5], ["Ir", "2h", 0.5, 0.5, 0.3326], ["Ir", "4i", 0, 0.5, 0.1639]], "relaxed_in": "r²SCAN", "starting_structure": "a calculated one from the Alexandria database"}, "values": {"filled_shells": {"Ti 3d": {"electrons_per_atom": 2.8, "centre_eV": -2.74, "lower_mark_eV": -6.0, "upper_mark_eV": -0.6}, "Ni 3d": {"electrons_per_atom": 8.8, "centre_eV": -1.97, "lower_mark_eV": -4.2, "upper_mark_eV": -0.5}, "Ir 5d": {"electrons_per_atom": 7.9, "centre_eV": -3.47, "lower_mark_eV": -6.1, "upper_mark_eV": -0.8}}, "states_at_the_fermi_level_per_eV_per_atom": 0.89, "mean_states_per_eV_per_atom_in_ranges_from_the_fermi_level": {"−1.5 to 0 eV": 1.17, "−0.3 to 0 eV": 1.03, "0 to 0.3 eV": 0.78, "0 to 1.5 eV": 0.62}, "shares_at_the_fermi_level_percent": {"Ir 5d": 71, "Ni 3d": 13, "Ti 3d": 7, "the rest": 9}, "states_at_the_fermi_level_per_eV_per_atom_of_its_element": {"Ti 3d": 0.37, "Ni 3d": 1.38, "Ir 5d": 0.84}}, "ground_state": {"method": "r²SCAN", "program": "our DFT code", "energy_above_hull_meV_per_atom": 45, "magnetic_order": "none", "kind_of_order_is_decided_in_this_method": false}, "notes_on_the_results": {"notes": ["Within 1.5 eV of the Fermi level the density of states, per eV and atom and averaged over about 0.1 eV, is highest (1.46) at −1.40 eV. Within 1.5 eV of the Fermi level it is lowest (0.49) at +1.10 eV.", "The remaining notes are on the crystal's structure and ground state.", "The magnetic order is undecided, since the lowest states are too close to rank with confidence."]}, "run_times": {"this_property": ["Our DFT code, r²SCAN single point with density of states (12 atoms, 243 k-points, 1,734-point k-mesh for the density of states): 33 s on 16 vCPUs (Intel Xeon)."]}}